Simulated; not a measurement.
{"material": "amorphous SiO₂/largely crystalline HfO₂ with an oxide layer of Bi, at 3.6×10¹⁴ cations/cm²", "family": "thinner and thicker dipole layers between amorphous silica and largely crystalline hafnia", "design": {"dopant": "Bi", "codopant": null, "share": 50, "cations": 4}, "added_cations_1e14_per_cm2": {"Bi": 3.63}, "method": "Learned potentials made this structure. NEP89 quenched the two films, and PET-MAD relaxed them, and then, with every mass set to 25 u, melted the middle of the stack at 5000 K, held it at 3200 K for 4.5 ps, cooled it to 1400 K in 9 ps and then to 100 K, and relaxed it. r²SCAN at 500 eV (PAW, Γ point, dipole correction) then relaxed it for up to 12 steps, towards 0.12 eV/Å. Atoms tagged 0 stayed where the potentials put them, and those tagged 2 moved as one body. The undoped stacks' and crystalline oxides' values were calculated beforehand in the DFT code, with the same PAW files. A threshold shift is the vacuum step of a blank, which is the same stack with a layer of HfO₂, less this stack's. The blank's layer has as many cations as this one. What HSE06 adds to the blank is taken from a blank with eight. No cell was tested for whether bonds still join the silica to the hafnia.", "check_against_measurements": "At this dose the method failed its check. With La, Al and Y, mean shifts from the blank were 0.165 V off, where predicting no shift gives 0.166, though the three came out in the measured order. From the stack with no layer, which wasn't the check's zero, they were 0.05 V off. The measured values were interpolated or scaled from other doses, and the other elements and quantities are unchecked at this one. No measured shift was compared for Bi.", "limits": "There is no silicon channel, gate metal or fixed charge, and the layer was put at the interface by hand. The potentials have no explicit long-range electrostatics. PET-MAD's energies favour large dipoles more than r²SCAN's do, so it probably exaggerates differences between layers. The slab's free faces can set its gap. The melt's height is fixed by an assumed volume for each oxide, which the added thickness mostly repeats.", "note": "This is one small glass. Its step scatters from glass to glass by 0.6 to 1.2 V, depending on the layer, so only the mean of many is a prediction. A state's shares are as the DFT code divides it among the atoms, and another division would give other shares.", "zero_of_the_shifts": "The blank only adds HfO₂ to HfO₂, which should shift nothing, yet its vacuum step lies 0.21 ± 0.05 V from that of the stack with no layer, for an unknown cause. So the zero of these shifts is unsure by about that much, and those from the blank were mostly more negative than the measured ones.", "threshold_shift_of_all_cells_V": {"mean": -0.483, "standard_error": 0.069, "cells": 128, "mean_from_the_stack_with_no_layer": -0.269}, "r2SCAN": {"vacuum_step_hafnia_less_silica_eV": -1.598, "slab_gap_eV": 2.239, "highest_filled_state_shares": {"O": 0.94, "Si": 0.03, "Hf": 0.0, "Bi": 0.03}, "lowest_empty_state_shares": {"O": 0.38, "Si": 0.02, "Hf": 0.01, "Bi": 0.59}, "threshold_shift_V": -0.277, "largest_force_left_eV_per_angstrom": 0.106, "dopants": {"Bi": {"effective_coordination_number": 2.88, "oxygen_bond_angstrom": 2.132, "share_of_its_oxygens_on_Si": 0.5, "share_of_its_oxygens_on_Hf": 0.67}}, "Si_O_Si_bridges": 41, "oxygens_on_one_Si": 15, "O_O_bonds": 0}, "structure_from_the_learned_potentials": {"cell_angstrom": [10.5, 10.5, 28.0], "elements": "O Si Si Si O O O Si O O O Si Si O Si O Si Si Si O Si O O Si O O O Si Si O O O O O Si O O Si O O Si O O O O Si O O Si O O O O Si O Si O O O Si Si O O Si O O O O O O O O Hf O O Hf O O O O Hf O O Hf Hf O Hf O O O Hf O Hf O O O O O Hf O Hf O O O Hf O O Hf O O Hf Hf O O Hf O O O O Hf Hf O O O O Hf O Hf O O Hf O O O Hf O O O Hf O Hf O O Hf Bi O Bi O O Bi O Bi O O", "tags": "1110001111100100011011100101100111000101100000110010101100000111001000012121221112122112221111122121211122121111212222112211112222121122222211211111111111", "positions_angstrom": [[3.896, 3.48, 12.374], [4.542, 4.497, 11.281], [6.576, 7.13, 9.18], [1.159, 3.825, 5.982], [6.919, 7.622, 5.998], [6.469, 1.469, 6.219], [10.466, 4.035, 9.872], [9.514, 3.381, 11.007], [0.05, 5.754, 15.523], [7.309, 0.111, 10.937], [3.679, 8.705, 11.231], [8.874, 3.632, 6.307], [10.361, 4.846, 8.483], [5.891, 0.769, 13.093], [3.841, 4.795, 5.786], [1.033, 4.197, 7.569], [7.846, 0.888, 6.896], [8.266, 0.941, 9.978], [3.382, 9.98, 10.271], [4.77, 3.497, 5.387], [7.349, 5.254, 11.276], [9.84, 0.526, 10.246], [8.264, 6.84, 14.708], [8.081, 8.376, 6.882], [1.217, 0.791, 8.219], [8.773, 4.633, 11.684], [1.856, 8.238, 7.4], [6.888, 10.18, 12.454], [0.574, 10.411, 9.397], [8.982, 2.022, 6.601], [10.392, 9.069, 8.851], [4.297, 6.015, 11.854], [5.656, 7.558, 10.39], [4.352, 7.761, 13.571], [2.26, 1.358, 7.116], [3.602, 4.779, 7.385], [3.718, 9.927, 8.609], [4.893, 7.79, 11.887], [2.317, 4.683, 5.193], [8.332, 2.517, 10.314], [5.082, 2.016, 16.135], [7.567, 8.204, 8.441], [1.594, 2.268, 5.967], [10.159, 4.002, 5.356], [4.715, 6.122, 5.464], [6.066, 3.047, 6.27], [3.934, 4.092, 9.835], [3.992, 0.786, 10.97], [0.318, 7.854, 7.875], [0.245, 6.421, 8.649], [1.732, 10.056, 10.446], [8.157, 9.908, 6.34], [4.117, 6.545, 16.594], [4.162, 3.597, 8.327], [10.319, 2.019, 15.142], [7.336, 5.648, 14.143], [7.372, 3.883, 5.746], [3.384, 2.216, 7.928], [7.768, 0.681, 8.482], [3.17, 9.232, 7.233], [5.41, 7.195, 6.474], [6.136, 4.194, 11.146], [7.566, 6.012, 9.864], [9.726, 7.148, 15.317], [5.585, 6.609, 7.989], [2.811, 0.039, 6.34], [9.517, 7.774, 16.82], [9.612, 7.793, 6.754], [8.996, 4.578, 7.63], [4.389, 8.449, 6.542], [5.712, 3.369, 7.842], [1.545, 7.158, 17.34], [4.255, 0.108, 22.378], [6.767, 7.135, 17.241], [5.727, 0.109, 20.993], [3.38, 0.167, 18.612], [2.962, 8.866, 22.75], [8.247, 7.107, 20.799], [7.069, 8.84, 19.252], [7.352, 10.032, 16.971], [8.361, 2.9, 15.66], [8.251, 3.608, 20.8], [4.79, 3.408, 17.035], [4.255, 3.609, 22.381], [6.839, 5.361, 21.284], [4.325, 8.819, 18.25], [0.66, 5.254, 17.416], [5.722, 7.11, 20.991], [0.156, 1.858, 22.801], [0.156, 8.86, 22.803], [8.212, 10.476, 18.662], [9.926, 0.388, 17.601], [8.337, 3.804, 18.742], [7.573, 1.91, 19.022], [9.575, 5.545, 18.599], [3.002, 0.11, 20.792], [5.403, 8.857, 22.806], [1.926, 8.909, 19.16], [9.507, 3.608, 22.381], [1.9, 3.616, 17.033], [1.589, 5.363, 21.279], [1.876, 5.295, 19.101], [2.037, 1.162, 13.272], [6.674, 1.954, 15.724], [1.592, 1.86, 21.278], [0.471, 7.112, 20.988], [4.149, 2.1, 14.829], [6.842, 1.859, 21.286], [1.687, 1.891, 19.021], [9.606, 8.82, 19.056], [8.254, 7.259, 18.637], [5.76, 5.376, 17.266], [5.727, 3.61, 20.994], [7.041, 5.376, 19.13], [1.591, 8.861, 21.276], [0.476, 0.11, 20.987], [0.154, 5.36, 22.803], [5.4, 5.36, 22.807], [8.11, 4.221, 14.269], [3.323, 3.536, 18.681], [9.505, 7.109, 22.38], [8.253, 0.103, 20.8], [10.303, 2.537, 12.135], [9.77, 3.216, 17.38], [5.924, 5.513, 14.985], [0.531, 9.011, 17.694], [3.0, 3.611, 20.796], [9.51, 0.106, 22.38], [8.213, 5.361, 22.754], [8.216, 1.861, 22.755], [0.817, 1.787, 17.17], [2.96, 5.365, 22.75], [4.237, 1.866, 19.15], [4.386, 5.349, 18.793], [6.84, 8.859, 21.284], [2.995, 7.118, 20.794], [0.474, 3.611, 20.988], [2.963, 1.862, 22.749], [4.252, 7.111, 22.379], [5.404, 1.859, 22.806], [3.192, 7.078, 18.549], [1.922, 0.044, 17.077], [8.213, 8.858, 22.757], [4.065, 1.548, 12.852], [5.666, 9.003, 16.459], [6.989, 6.098, 12.625], [10.367, 9.919, 13.064], [6.186, 8.75, 12.428], [4.686, 0.631, 16.948], [1.123, 2.964, 13.694], [7.462, 4.182, 16.937], [3.865, 6.003, 14.418], [0.004, 8.312, 14.449], [8.335, 10.122, 13.28]]}, "structure_after_r2SCAN": {"cell_angstrom": [10.5, 10.5, 28.0], "elements": "O Si Si Si O O O Si O O O Si Si O Si O Si Si Si O Si O O Si O O O Si Si O O O O O Si O O Si O O Si O O O O Si O O Si O O O O Si O Si O O O Si Si O O Si O O O O O O O O Hf O O Hf O O O O Hf O O Hf Hf O Hf O O O Hf O Hf O O O O O Hf O Hf O O O Hf O O Hf O O Hf Hf O O Hf O O O O Hf Hf O O O O Hf O Hf O O Hf O O O Hf O O O Hf O Hf O O Hf Bi O Bi O O Bi O Bi O O", "tags": "1110001111100100011011100101100111000101100000110010101100000111001000012121221112122112221111122121211122121111212222112211112222121122222211211111111111", "positions_angstrom": [[3.788, 3.64, 12.302], [4.544, 4.624, 11.262], [6.569, 7.149, 9.167], [1.159, 3.825, 5.982], [6.919, 7.622, 5.998], [6.469, 1.469, 6.219], [10.499, 4.054, 9.874], [9.502, 3.41, 10.965], [0.263, 6.203, 15.362], [7.271, 0.239, 10.958], [3.711, 8.806, 11.191], [8.874, 3.632, 6.307], [10.361, 4.846, 8.483], [5.844, 0.848, 13.124], [3.841, 4.795, 5.786], [1.033, 4.197, 7.569], [7.846, 0.888, 6.896], [8.254, 0.98, 9.965], [3.381, 10.071, 10.255], [4.77, 3.497, 5.387], [7.357, 5.307, 11.274], [9.821, 0.541, 10.238], [8.452, 7.25, 14.541], [8.081, 8.376, 6.882], [1.217, 0.791, 8.219], [8.775, 4.659, 11.645], [1.856, 8.238, 7.4], [6.875, 10.293, 12.475], [0.565, 10.418, 9.395], [8.982, 2.022, 6.601], [10.392, 9.069, 8.851], [4.356, 6.152, 11.794], [5.711, 7.687, 10.367], [4.336, 7.916, 13.504], [2.26, 1.358, 7.116], [3.602, 4.779, 7.385], [3.718, 9.927, 8.609], [4.923, 7.908, 11.849], [2.317, 4.683, 5.193], [8.332, 2.566, 10.245], [5.225, 2.452, 15.972], [7.567, 8.204, 8.441], [1.594, 2.268, 5.967], [10.159, 4.002, 5.356], [4.715, 6.122, 5.464], [6.066, 3.047, 6.27], [3.994, 4.169, 9.811], [3.971, 0.904, 10.933], [0.318, 7.854, 7.875], [0.245, 6.421, 8.649], [1.728, 10.123, 10.457], [8.157, 9.908, 6.34], [4.281, 6.922, 16.492], [4.162, 3.597, 8.327], [10.456, 2.339, 15.013], [7.53, 6.008, 14.075], [7.372, 3.883, 5.746], [3.384, 2.216, 7.928], [7.768, 0.681, 8.482], [3.17, 9.232, 7.233], [5.41, 7.195, 6.474], [6.133, 4.251, 11.282], [7.509, 5.98, 9.82], [9.9, 7.576, 15.189], [5.585, 6.609, 7.989], [2.811, 0.039, 6.34], [9.679, 8.169, 16.702], [9.612, 7.793, 6.754], [8.996, 4.578, 7.63], [4.389, 8.449, 6.542], [5.712, 3.369, 7.842], [1.738, 7.605, 17.189], [4.482, 0.57, 22.22], [6.947, 7.57, 17.094], [5.954, 0.572, 20.835], [3.591, 0.6, 18.444], [3.189, 9.328, 22.592], [8.474, 7.57, 20.641], [7.285, 9.296, 19.086], [7.57, 10.498, 16.803], [8.524, 3.258, 15.578], [8.477, 4.071, 20.642], [4.951, 3.851, 16.868], [4.482, 4.071, 22.223], [7.066, 5.824, 21.127], [4.544, 9.25, 18.086], [0.857, 5.697, 17.254], [5.949, 7.572, 20.833], [0.383, 2.32, 22.643], [0.382, 9.322, 22.646], [8.425, 10.932, 18.5], [10.137, 0.838, 17.458], [8.577, 4.26, 18.602], [7.804, 2.361, 18.873], [9.79, 5.989, 18.449], [3.228, 0.572, 20.634], [5.63, 9.32, 22.648], [2.14, 9.368, 18.995], [9.734, 4.071, 22.223], [2.091, 4.064, 16.856], [1.815, 5.825, 21.121], [2.083, 5.749, 18.934], [2.1, 1.412, 13.269], [6.797, 2.405, 15.512], [1.819, 2.323, 21.12], [0.698, 7.574, 20.83], [4.243, 2.515, 14.706], [7.069, 2.321, 21.128], [1.888, 2.355, 18.867], [9.822, 9.271, 18.899], [8.458, 7.709, 18.48], [5.979, 5.788, 17.176], [5.954, 4.072, 20.836], [7.269, 5.832, 18.985], [1.818, 9.324, 21.119], [0.703, 0.573, 20.83], [0.38, 5.822, 22.646], [5.627, 5.822, 22.649], [8.378, 4.626, 14.242], [3.521, 3.983, 18.523], [9.732, 7.572, 22.223], [8.48, 0.565, 20.642], [10.291, 2.572, 12.103], [9.981, 3.649, 17.232], [6.138, 5.873, 14.939], [0.733, 9.448, 17.534], [3.226, 4.074, 20.639], [9.736, 0.569, 22.222], [8.44, 5.824, 22.596], [8.443, 2.324, 22.598], [1.033, 2.221, 17.02], [3.186, 5.827, 22.592], [4.429, 2.315, 18.984], [4.607, 5.782, 18.697], [7.067, 9.322, 21.126], [3.222, 7.581, 20.637], [0.701, 4.074, 20.83], [3.19, 2.324, 22.592], [4.479, 7.573, 22.221], [5.63, 2.321, 22.649], [3.396, 7.513, 18.392], [2.126, 0.487, 16.919], [8.44, 9.321, 22.599], [4.077, 1.721, 12.805], [5.888, 9.44, 16.295], [7.11, 6.289, 12.54], [10.354, 10.396, 13.062], [6.222, 8.844, 12.422], [4.876, 1.064, 16.794], [1.201, 3.256, 13.506], [7.631, 4.548, 16.847], [4.0, 6.184, 14.438], [0.178, 8.785, 14.405], [8.307, 10.297, 13.306]]}, "run_times": ["melt and quench of 2 cells with the learned potential PET-MAD, 64 runs (154 atoms): 1,754 to 5,091 s each on 4 vCPUs (AMD EPYC, Intel Xeon).", "r²SCAN relaxation, 128 runs (154 atoms): 95 to 1,143 s each on 16 vCPUs (AMD EPYC, Intel Xeon).", "HSE06 single point, 4 runs (154 atoms): 344 to 1,081 s each on 16 vCPUs (AMD EPYC, Intel Xeon)."]}